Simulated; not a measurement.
{"material": "amorphous SiO₂/largely crystalline HfO₂ with an oxide layer of 75% Ga and 25% Sn", "family": "dipole layers between amorphous silica and largely crystalline hafnia", "design": {"dopant": "Ga", "codopant": "Sn", "share": 25}, "added_cations_1e14_per_cm2": {"Ga": 5.44, "Sn": 1.81}, "method": "Learned potentials made this structure. NEP89 quenched the two films, and PET-MAD relaxed them, and then, with every mass set to 25 u, melted the middle of the stack at 5000 K, held it at 3200 K for 4.5 ps, cooled it to 1400 K in 9 ps and then to 100 K, and relaxed it. r²SCAN at 500 eV (PAW, Γ point, dipole correction) then relaxed it for up to 12 steps, towards 0.12 eV/Å. Atoms tagged 0 stayed where the potentials put them, and those tagged 2 moved as one body. The undoped stacks' and crystalline oxides' values were calculated beforehand in the DFT code, with the same PAW files. A threshold shift is the vacuum step of a blank, which is the same stack with a layer of HfO₂, less this stack's.", "check_against_measurements": "This method missed its check: for six elements, differences between mean shifts were 0.32 V off, where 0.25 was allowed and predicting no change gives 0.44. That supports a large change's direction, and not its size. The other quantities are unchecked. No measured shift was compared for Ga. No measured shift was compared for Sn.", "limits": "There is no silicon channel, gate metal or fixed charge, and the layer was put at the interface by hand. The potentials have no explicit long-range electrostatics. PET-MAD's energies favour large dipoles more than r²SCAN's do, so it probably exaggerates differences between layers. The slab's free faces can set its gap. The melt's height is fixed by an assumed volume for each oxide, which the added thickness mostly repeats.", "note": "This is one small glass. Its step scatters from glass to glass by 0.6 to 1.2 V, depending on the layer, so only the mean of many is a prediction. A state's shares are as the DFT code divides it among the atoms, and another division would give other shares.", "zero_of_the_shifts": "The blank only adds HfO₂ to HfO₂, which should shift nothing, yet its vacuum step lies 0.26 ± 0.05 V from that of the stack with no layer, for an unknown cause. So the zero of these shifts is unsure by about that much, and those from the blank were mostly more negative than the measured ones.", "threshold_shift_of_all_cells_V": {"mean": 0.078, "standard_error": 0.067, "cells": 119, "mean_from_the_stack_with_no_layer": 0.344}, "r2SCAN": {"vacuum_step_hafnia_less_silica_eV": -3.359, "slab_gap_eV": 2.36, "highest_filled_state_shares": {"O": 0.93, "Si": 0.03, "Hf": 0.0, "Ga": 0.04, "Sn": 0.0}, "lowest_empty_state_shares": {"O": 0.54, "Si": 0.02, "Hf": 0.09, "Ga": 0.01, "Sn": 0.34}, "threshold_shift_V": 1.682, "largest_force_left_eV_per_angstrom": 2.015, "dopants": {"Ga": {"effective_coordination_number": 3.82, "oxygen_bond_angstrom": 1.842, "share_of_its_oxygens_on_Si": 0.57, "share_of_its_oxygens_on_Hf": 0.52}, "Sn": {"effective_coordination_number": 3.93, "oxygen_bond_angstrom": 1.964, "share_of_its_oxygens_on_Si": 0.5, "share_of_its_oxygens_on_Hf": 0.38}}, "Si_O_Si_bridges": 38, "oxygens_on_one_Si": 20, "O_O_bonds": 0}, "structure_from_the_learned_potentials": {"cell_angstrom": [10.5, 10.5, 29.0], "elements": "O O O O Si O O Si Si Si O O Si O O O O Si Si O O O O O Si Si O Si O O O O O Si Si Si O Si Si Si Si O O O O O O Si O O O O O O O O O O Si Si Si O O Si O O Si O O O Si O O O Hf O O Hf O O O Hf O O Hf O Hf Hf O O O O Hf Hf Hf O O O Hf Hf O O O O O O O Hf Hf Hf Hf O O Hf Hf O O O O Hf O O Hf Hf O Hf O Hf O O O Hf O O O O O O Hf O O O O O O O Ga O Sn Sn O O O O Ga Ga O O O O Ga Ga O O Ga", "tags": "010010111110011101101110100110101000000001110010011010100001000001101110212112121222212221121112211222222211111112221111121121121212121222221211111111111111111111111", "positions_angstrom": [[6.782, 2.084, 7.554], [10.243, 8.237, 10.408], [2.41, 1.189, 8.352], [6.141, 0.869, 5.315], [1.722, 5.937, 12.194], [6.708, 7.78, 6.583], [5.825, 7.096, 12.1], [0.065, 3.906, 13.815], [10.354, 5.061, 9.847], [6.758, 8.486, 12.054], [3.938, 2.561, 18.343], [4.824, 8.987, 5.435], [7.979, 6.825, 7.001], [3.416, 1.293, 10.934], [3.716, 8.363, 11.416], [1.122, 5.61, 10.723], [10.348, 5.186, 8.236], [5.614, 0.623, 12.878], [8.856, 7.496, 9.924], [9.706, 1.882, 7.957], [6.919, 0.858, 13.798], [7.34, 8.484, 13.576], [9.058, 5.936, 10.328], [5.014, 4.557, 7.751], [4.736, 2.139, 10.649], [10.426, 5.354, 6.621], [1.465, 5.712, 6.169], [0.824, 2.938, 16.604], [2.256, 9.108, 9.282], [2.702, 5.34, 8.447], [10.276, 3.505, 10.14], [10.083, 3.88, 6.064], [0.255, 2.432, 13.082], [9.359, 0.531, 8.791], [7.016, 2.098, 5.941], [4.957, 0.007, 6.043], [5.346, 5.989, 5.493], [6.513, 0.741, 8.411], [1.21, 9.049, 8.075], [5.143, 7.518, 6.103], [9.977, 2.309, 6.41], [7.702, 8.22, 10.771], [2.133, 9.382, 14.69], [1.251, 4.92, 13.356], [9.336, 6.486, 6.125], [7.905, 10.429, 8.43], [5.335, 2.086, 12.177], [2.366, 6.455, 7.32], [0.948, 1.643, 6.075], [4.321, 3.604, 10.048], [5.849, 1.341, 9.753], [7.331, 5.355, 7.19], [1.223, 7.472, 12.553], [8.602, 1.874, 5.601], [4.651, 6.204, 9.912], [1.222, 7.476, 7.865], [6.362, 3.542, 5.541], [3.753, 7.246, 6.966], [2.174, 0.802, 6.755], [4.354, 6.902, 11.364], [5.979, 4.816, 6.471], [10.334, 9.829, 8.35], [5.356, 10.391, 7.64], [4.13, 4.898, 9.068], [1.809, 9.721, 6.727], [3.341, 5.872, 12.141], [6.873, 2.404, 16.232], [3.577, 0.885, 5.935], [9.586, 0.711, 10.376], [7.772, 1.027, 16.285], [0.498, 8.765, 11.741], [8.545, 7.534, 8.321], [7.536, 5.66, 21.859], [8.117, 5.882, 17.482], [2.284, 6.78, 22.156], [2.3, 7.039, 20.086], [9.404, 1.685, 20.104], [9.286, 1.528, 22.157], [9.574, 9.572, 19.635], [7.534, 8.187, 21.667], [7.77, 2.65, 11.845], [4.035, 4.196, 23.256], [4.026, 2.939, 21.672], [5.785, 8.152, 23.619], [2.284, 1.531, 22.157], [9.08, 4.046, 19.548], [5.787, 6.778, 22.151], [4.034, 9.445, 23.254], [2.287, 5.346, 23.685], [2.65, 9.414, 19.421], [0.029, 1.789, 17.545], [0.532, 8.186, 21.669], [7.476, 8.968, 19.601], [0.21, 8.828, 14.688], [3.997, 9.223, 15.835], [5.788, 5.344, 23.679], [0.533, 2.937, 21.674], [3.883, 7.966, 17.321], [3.916, 0.54, 19.249], [5.786, 1.529, 22.155], [9.286, 2.901, 23.627], [2.282, 8.153, 23.625], [5.785, 0.093, 23.682], [2.286, 0.095, 23.683], [4.034, 0.414, 21.863], [7.534, 2.936, 21.671], [3.842, 5.592, 18.68], [7.735, 5.523, 19.343], [7.499, 2.388, 19.52], [0.495, 2.893, 19.555], [4.147, 7.759, 19.26], [9.207, 9.773, 15.568], [5.355, 9.478, 19.427], [0.535, 9.442, 23.254], [7.536, 9.441, 23.252], [9.286, 0.091, 23.684], [8.089, 8.606, 17.733], [6.017, 9.12, 15.759], [6.065, 7.034, 19.899], [9.224, 0.013, 17.604], [8.942, 7.004, 20.004], [7.536, 0.412, 21.865], [9.512, 7.21, 17.177], [4.208, 3.889, 19.728], [9.284, 8.15, 23.622], [0.817, 8.546, 19.428], [7.124, 3.022, 17.702], [7.537, 4.195, 23.252], [5.595, 1.645, 20.104], [9.284, 5.344, 23.681], [6.18, 4.247, 19.821], [0.536, 4.193, 23.258], [2.177, 1.531, 20.036], [5.784, 2.904, 23.623], [10.203, 7.081, 15.361], [0.536, 0.41, 21.864], [0.537, 5.659, 21.865], [2.284, 2.903, 23.629], [9.287, 6.778, 22.152], [4.027, 8.189, 21.669], [0.617, 6.743, 18.31], [4.034, 5.662, 21.864], [0.271, 9.104, 17.461], [2.084, 4.214, 20.079], [4.306, 0.056, 13.683], [10.486, 3.634, 15.414], [3.181, 9.199, 12.983], [1.064, 4.018, 17.816], [9.639, 2.299, 11.483], [6.03, 7.112, 14.69], [9.975, 9.226, 12.903], [5.346, 2.118, 15.806], [6.021, 9.912, 11.813], [9.169, 4.488, 13.27], [7.714, 3.364, 13.465], [1.941, 5.547, 18.801], [7.355, 3.515, 15.153], [4.133, 7.902, 14.254], [2.175, 2.427, 15.917], [1.643, 9.922, 11.698], [2.484, 0.207, 9.953], [7.425, 10.074, 14.998], [7.598, 0.413, 18.851], [3.724, 0.258, 17.232], [3.769, 2.019, 16.578]]}, "structure_after_r2SCAN": {"cell_angstrom": [10.5, 10.5, 29.0], "elements": "O O O O Si O O Si Si Si O O Si O O O O Si Si O O O O O Si Si O Si O O O O O Si Si Si O Si Si Si Si O O O O O O Si O O O O O O O O O O Si Si Si O O Si O O Si O O O Si O O O Hf O O Hf O O O Hf O O Hf O Hf Hf O O O O Hf Hf Hf O O O Hf Hf O O O O O O O Hf Hf Hf Hf O O Hf Hf O O O O Hf O O Hf Hf O Hf O Hf O O O Hf O O O O O O Hf O O O O O O O Ga O Sn Sn O O O O Ga Ga O O O O Ga Ga O O Ga", "tags": "010010111110011101101110100110101000000001110010011010100001000001101110212112121222212221121112211222222211111112221111121121121212121222221211111111111111111111111", "positions_angstrom": [[6.782, 2.084, 7.554], [9.968, 8.372, 10.545], [2.41, 1.189, 8.352], [6.141, 0.869, 5.315], [1.554, 6.094, 12.159], [6.708, 7.78, 6.583], [5.634, 7.08, 12.303], [-0.125, 4.004, 13.63], [10.329, 5.093, 9.83], [6.728, 8.295, 12.137], [3.599, 3.065, 18.04], [4.824, 8.987, 5.435], [7.979, 6.825, 7.001], [3.412, 1.152, 10.956], [3.681, 8.457, 11.528], [1.071, 5.746, 10.665], [10.348, 5.186, 8.236], [5.596, 0.654, 12.898], [8.742, 7.474, 9.93], [9.706, 1.882, 7.957], [6.736, 1.162, 13.942], [7.551, 8.066, 13.586], [9.008, 5.926, 10.319], [5.014, 4.557, 7.751], [4.68, 2.088, 10.609], [10.426, 5.354, 6.621], [1.465, 5.712, 6.169], [0.629, 3.481, 16.381], [2.22, 9.1, 9.32], [2.702, 5.34, 8.447], [10.344, 3.538, 10.174], [10.083, 3.88, 6.064], [0.255, 2.487, 13.084], [9.359, 0.531, 8.791], [7.016, 2.098, 5.941], [4.957, 0.007, 6.043], [5.346, 5.989, 5.493], [6.513, 0.741, 8.411], [1.21, 9.049, 8.075], [5.143, 7.518, 6.103], [9.977, 2.309, 6.41], [7.459, 8.039, 10.736], [2.092, 9.445, 14.528], [1.015, 5.097, 13.31], [9.336, 6.486, 6.125], [7.905, 10.429, 8.43], [5.267, 2.075, 12.151], [2.366, 6.455, 7.32], [0.948, 1.643, 6.075], [4.262, 3.55, 10.02], [5.816, 1.277, 9.772], [7.331, 5.355, 7.19], [1.066, 7.614, 12.506], [8.602, 1.874, 5.601], [4.574, 6.18, 10.032], [1.222, 7.476, 7.865], [6.362, 3.542, 5.541], [3.753, 7.246, 6.966], [2.174, 0.802, 6.755], [4.228, 6.941, 11.45], [5.979, 4.816, 6.471], [10.334, 9.829, 8.35], [5.356, 10.391, 7.64], [4.13, 4.898, 9.068], [1.809, 9.721, 6.727], [3.166, 5.998, 12.232], [6.546, 3.264, 16.053], [3.577, 0.885, 5.935], [9.665, 0.719, 10.365], [7.5, 1.954, 16.457], [0.273, 8.888, 11.838], [8.545, 7.534, 8.321], [7.223, 6.166, 21.582], [7.067, 6.934, 16.857], [1.971, 7.285, 21.879], [2.003, 7.597, 19.837], [9.133, 2.319, 19.736], [8.973, 2.034, 21.88], [9.324, 10.088, 19.479], [7.221, 8.692, 21.39], [7.719, 2.309, 11.777], [3.721, 4.701, 22.979], [3.713, 3.445, 21.396], [5.471, 8.658, 23.342], [1.971, 2.036, 21.88], [8.537, 4.732, 19.103], [5.473, 7.284, 21.874], [3.72, 9.95, 22.977], [1.974, 5.851, 23.409], [2.407, 10.037, 19.29], [-0.052, 2.38, 17.436], [0.218, 8.692, 21.393], [7.152, 9.574, 19.39], [0.006, 9.482, 14.946], [3.814, 9.513, 15.647], [5.474, 5.85, 23.403], [0.219, 3.442, 21.398], [3.406, 8.534, 17.264], [3.686, 1.084, 18.954], [5.472, 2.034, 21.879], [8.972, 3.406, 23.351], [1.969, 8.658, 23.348], [5.471, 0.598, 23.406], [1.972, 0.6, 23.407], [3.721, 0.919, 21.587], [7.221, 3.442, 21.395], [3.567, 6.125, 18.46], [7.026, 6.016, 18.794], [7.164, 3.047, 19.261], [0.295, 3.47, 19.296], [3.841, 8.286, 19.135], [9.186, 10.895, 15.512], [5.092, 10.014, 19.182], [0.221, 9.947, 22.978], [7.222, 9.946, 22.976], [8.972, 0.597, 23.407], [7.845, 9.544, 17.407], [6.003, 9.599, 15.659], [5.681, 7.531, 19.67], [9.11, 0.775, 17.73], [8.294, 7.589, 19.258], [7.222, 0.917, 21.589], [8.983, 7.846, 17.323], [3.802, 4.374, 19.486], [8.971, 8.655, 23.345], [0.633, 9.14, 19.235], [6.586, 4.033, 17.494], [7.223, 4.7, 22.975], [5.264, 2.217, 19.815], [8.97, 5.849, 23.405], [5.735, 4.794, 19.729], [0.222, 4.698, 22.982], [1.889, 2.15, 19.752], [5.47, 3.409, 23.347], [9.563, 7.866, 15.475], [0.222, 0.915, 21.588], [0.224, 6.164, 21.589], [1.97, 3.409, 23.352], [8.974, 7.283, 21.876], [3.713, 8.694, 21.393], [0.266, 7.319, 18.202], [3.721, 6.168, 21.588], [0.075, 9.734, 17.308], [1.754, 4.85, 19.851], [4.219, 0.069, 13.639], [10.09, 3.956, 15.246], [2.912, 9.615, 12.688], [0.867, 4.637, 17.521], [9.638, 2.32, 11.457], [6.318, 7.663, 15.059], [9.936, 9.527, 13.082], [5.089, 2.79, 15.578], [6.177, 9.828, 12.108], [9.01, 4.38, 12.854], [7.473, 3.399, 13.222], [1.671, 6.145, 18.488], [7.052, 4.143, 14.792], [4.418, 7.598, 14.898], [1.924, 2.929, 15.628], [1.426, 10.074, 11.625], [2.362, 0.246, 9.892], [7.303, 10.888, 15.468], [7.299, 1.032, 18.793], [3.625, 0.712, 16.903], [3.512, 2.49, 16.285]]}, "run_times": ["melt and quench of 2 cells with the learned potential PET-MAD, 64 runs (165 atoms): 4,170 to 7,216 s each on 4 vCPUs (AMD EPYC).", "r²SCAN relaxation, 128 runs (165 atoms): 129 to 1,462 s each on 16 vCPUs (AMD EPYC, Intel Xeon).", "HSE06 single point, 4 runs (165 atoms): 573 to 1,313 s each on 16 vCPUs (AMD EPYC, Intel Xeon)."]}